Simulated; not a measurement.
{"formula": "Ba2AgAu3In4", "space_group": "P-4m2", "property": "Mössbauer parameters", "of": {"nucleus": "197Au"}, "method": {"name": "r²SCAN", "program": "dft", "known_error": "Those of linear gold(I) were 11 to 38% too small, and those of square-planar gold(III) up to 1.9 mm/s off, most of all where the measured one is near zero."}, "notes": ["Spin–orbit coupling is left out, which can move the gradients at and beside Au and In. In our tests it moved some heavy elements' by next to nothing, and Bi's in Bi₂Se₃ by over half.", "The line was fitted to shifts from −1.47 to +2.45 mm/s, so one outside that range may be further off."], "caution": "Some of these results are doubtful; see the notes after them.", "structure": {"cell": {"a": 4.876, "c": 11.106}, "sites": [["Ba", "2g", 0, 0.5, 0.2464], ["Ag", "1a", 0, 0, 0], ["Au", "1b", 0.5, 0.5, 0], ["Au", "2g", 0, 0.5, 0.6293], ["In", "1c", 0.5, 0.5, 0.5], ["In", "1d", 0, 0, 0.5], ["In", "2g", 0, 0.5, 0.878]], "relaxed_in": "r²SCAN", "starting_structure": "a calculated one from the Alexandria database"}, "values": {"sites": {"Au1": {"isomer_shift_mm_per_s": null, "quadrupole_splitting_mm_per_s": 1.11, "Vzz_1e21_V_per_m2": 10.4, "asymmetry": 0, "Vzz_axis": "along c"}, "Au2": {"isomer_shift_mm_per_s": null, "quadrupole_splitting_mm_per_s": 0.05}}}, "ground_state": {"method": "r²SCAN", "program": "dft", "energy_above_hull_meV_per_atom": 12, "magnetic_order": "none"}, "notes_on_the_results": {"notes": ["The parameters are for atoms at rest. Velocities are for the γ ray of 77.3 keV. The splitting has the sign of eQVzz, for the ground level's tabulated quadrupole moment Q of +547 mb (Stone, IAEA, INDC(NDS)-0833, 2021). A site's number counts its element's sites in the structure's order.", "At Au1 the isomer shift comes out as +3.85 mm/s.", "At Au2 the isomer shift comes out as +4.14 mm/s.", "At Au2, a coarser mesh of k-points changes the quadrupole splitting by 0.05 mm/s.", "So its gradient, in 10²¹ V/m², isn't given as a value: Vzz = +0.46 at right angles to c and η = 0.56.", "By Löwdin's projections in the DFT code, Au1's d orbitals hold 9.67 electrons, and dxy + dx²−y² − (dxz + dyz)/2 − dz² is −0.01, with z along the axis of Vzz; Au2's d orbitals hold 9.63 electrons, and dxy + dx²−y² − (dxz + dyz)/2 − dz² is +0.01, with z along the axis of Vzz. These counts move charge from anions to cations, so they compare only between sites with like neighbours, and to about 0.03 electron. A positive imbalance makes Vzz more positive, but uneven p orbitals, which aren't counted, often outweigh it.", "The isomer shift is against a source in Pt, from the density at the nucleus by a straight line that is fitted to the measured shifts of 12 sites. It misses those by nearly a fifth of their range, so the shift isn't given as a value."]}, "run_times": {"this_property": ["r²SCAN single point with electric field gradients (10 atoms, 1,440 k-points): 1.8 min on 4 vCPUs (Intel Xeon).", "r²SCAN single point with electric field gradients on a coarser k-mesh as a check (10 atoms, 648 k-points): 46 s on 4 vCPUs (Intel Xeon).", "r²SCAN single point (10 atoms, 384 k-points): 51 s on 4 vCPUs (AMD EPYC).", "Together these used 14 vCPU-minutes."]}}